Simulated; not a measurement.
{"step": "H in the O vacancy → the vacancy + H on a nearby anion, in a cell of charge +1", "site": "a vacancy of O", "place": "5.2 Å into the amorphous Al₂O₃ from interface 1, amorphous Al₂O₃ under amorphous SiO₂", "stack": "amorphous Al₂O₃ on amorphous SiO₂", "series": ["the reactions of one O vacancy (at O175, a vacancy of O) in a stack of amorphous Al₂O₃ on amorphous SiO₂, by the reagent", "the step H in the O vacancy → the vacancy + H on a nearby anion, in a cell of charge +1, at the O vacancy of amorphous Al₂O₃ in a stack of amorphous Al₂O₃ on amorphous SiO₂, by its depth at interface 1, amorphous Al₂O₃ under amorphous SiO₂"], "model": "The clean cell has 235 atoms and is 11.0 × 11.0 Å in the plane. It repeats 11 Å of amorphous Al₂O₃ and 13 Å of amorphous SiO₂, with no vacuum. The periodic stack has 11 Å of amorphous Al₂O₃ and 13 Å of amorphous SiO₂, with two abrupt interfaces and no hydrogen. Both glasses were melted and quenched together, with walls to keep their cations from mixing, on the learned potential NEP89, and then annealed on the learned potential PET-MAD, while a restraint kept the layers from polarising along the normal. This one was chosen from 8 that r²SCAN relaxed, by their energies, gaps, built-in fields and odd coordinations. r²SCAN aged it by keeping whichever of 140 local disturbances lowered it, and relaxed its atoms and its period at a fixed area. It is one model of many possible local structures.", "method": "Plane-wave PAW DFT in our DFT code, with waves that fade out about a cutoff of 510 eV and end at 561, the one k-point (¼, ¼, ¼) and 0.01 eV of Gaussian smearing. A model of springs sketched routes for this step, with its possible partners and the sides from which they meet. A learned potential followed those, and proposed 4 routes. The meta-GGA r²SCAN took a single point at each one's top, and relaxed the ends of each, with all atoms free in a fixed lattice. It ran a climbing-image nudged elastic band of five inner images on 2 of them, and the one with about the lowest top is given, with a preference for the named bonds and for low ends. The screened hybrid HSE06 then relaxed that route's ends and band again. The values in the double range-separated hybrid HISS are single points on HSE06's structures. A charge's periodic images are removed by this study's own solution of Komsa and Pasquarello's model for layered dielectrics. A band edge is the bulk's in the same functional, lined up by the potential in its layer. Every functional's start, top and end were solved with a search for lower electronic states. This is one step at one site of one model, and another mechanism can be lower. The energies have no vibrations, tunnelling or temperature.", "known_errors": "Against 10 measured activation energies of H₂'s reaction with dangling bonds and of the H's loss, with zero-point terms, HSE06 was 0.35 eV off on average (16% of their size). That missed our marks, but beat predicting no change between like cases. The others' mean misses were: HISS 0.36 eV (17%), r²SCAN 0.39 eV (18%). At the Si and Ge of a channel, its barriers counted from H₂ in the gas were on average 0.33 eV too low (21%), and its energies to free an H atom 0.48 eV too high (18%). Some of the measured barriers count from H₂ dissolved in the oxide, which could move that first error by 0.1 eV (6%) either way. Those are all in Si, SiGe, SiC or SiO₂, and no other material's, passivant's or step's energy was checked. In 162 cases drawn at random, a wider search from another seed found a top over 0.1 eV lower in r²SCAN for 11, by up to 1.05 eV (65% of its barrier). In 124 cases, VASP's r²SCAN barrier on the same structures differed by 0.01 eV on average (0.9%).", "notes": ["In r²SCAN another route's end, with the products placed otherwise, lies 0.47 eV under this one's, so the barrier from there is that much higher."], "conventions": "The reaction energy is the end's less the start's. Each is this route's own local minimum, with the reactants or the products side by side, and their lowest form can lie well under it. Atoms keep their numbers in the clean stack, but for added ones and the site's own H, which follow those, and z runs across the layers. Each near atom is given in one periodic image, so a bond may cross the cell's edge. An IAO charge is an atom's charge in our DFT code's intrinsic atomic orbitals. This thin cell's gap is wider than the bulk's, so it can hold a carrier on atoms that it would leave in a thick layer.", "bonds_in_HSE06": {"broken": ["Al15–O217", "Al20–O95", "Al25–H236"], "formed": ["O95–H236"]}, "barrier_eV": {"HSE06": 3.18, "HISS": 3.45, "r²SCAN": 3.24}, "reverse_barrier_eV": {"HSE06": 0.38, "HISS": 0.39, "r²SCAN": 0.3}, "reaction_energy_eV": {"HSE06": 2.8, "HISS": 3.06, "r²SCAN": 2.94}, "agreement_of_the_functionals": {"spread_of_the_barrier": "0.27 eV, or 8% of HSE06's barrier", "all_give_the_reaction_energy_one_sign": true}, "paths": {"HSE06": {"distance_along_it_angstrom": [0.0, 0.99, 2.06, 3.07, 3.93, 4.61, 5.46], "uncorrected_energy_eV": [0.0, 0.05, 0.82, 3.19, 2.95, 2.86, 2.8], "lengths_angstrom": {"Al15–O217": [2.11, 2.47, 2.58, 2.6, 2.6, 2.67, 2.81], "Al20–O95": [1.82, 1.85, 1.87, 1.9, 1.99, 2.18, 2.39], "Al25–H236": [1.87, 1.82, 1.66, 1.84, 2.34, 2.48, 2.53], "O95–H236": [3.04, 2.71, 2.25, 2.07, 1.44, 1.08, 1.02], "O167–H236": [2.6, 2.5, 2.11, 1.13, 1.03, 1.31, 1.45]}}, "r²SCAN": {"distance_along_it_angstrom": [0.0, 0.87, 1.63, 2.5, 3.29, 4.19, 5.04], "uncorrected_energy_eV": [0.0, 0.04, 0.27, 2.03, 3.24, 3.0, 2.94], "lengths_angstrom": {"Al15–O217": [2.13, 2.44, 2.55, 2.58, 2.58, 2.61, 2.77], "Al20–O95": [1.83, 1.85, 1.88, 1.87, 1.92, 2.11, 2.35], "Al25–H236": [1.86, 1.81, 1.72, 1.65, 1.99, 2.46, 2.53], "O95–H236": [3.03, 2.76, 2.43, 2.13, 1.88, 1.16, 1.03], "O167–H236": [2.59, 2.51, 2.31, 1.75, 1.03, 1.22, 1.43]}}}, "hydrogen's_vibrations_in_r²SCAN": {"moving_atoms_with_all_others_held": ["H236"], "harmonic_modes_per_cm": {"start": [835, 996, 1187], "top": [413, 1299, 2409], "end": [1013, 1393, 2396]}, "note": "The top's unstable mode needs atoms that are held here, so it isn't among these, and the top's zero-point term keeps a mode too many.", "zero_point_energy_to_add_eV": {"barrier": {"H": 0.068, "D": 0.048}, "reverse_barrier": {"H": -0.042, "D": -0.03}, "reaction_energy": {"H": 0.111, "D": 0.078}}}, "rates": {"about": "Estimates as (kT/h) exp(−barrier/kT), with any zero-point term above, and with no entropy or tunnelling. They are for atoms that already lie as at that end, so the supply of a reactant isn't in them. A barrier under 0.15 eV has none, nor has a path with no top between its ends, or an end that is held or that lies over a dip. The isotope ratio is from the harmonic partition functions of the modes above. An error of 0.1 eV is a factor of 18 at 125 °C, and of 6 at 400 °C.", "forward at 125 °C": {"log10_per_second": {"HSE06": -28.2, "HISS": -31.6, "r²SCAN": -29.0}, "spread_in_decades": 3.4, "rate_over_that_with_D_for_every_moving_H": 0.5}, "forward at 400 °C": {"log10_per_second": {"HSE06": -11.2, "HISS": -13.2, "r²SCAN": -11.6}, "spread_in_decades": 2.0, "rate_over_that_with_D_for_every_moving_H": 0.7}, "reverse at 125 °C": {"log10_per_second": {"HSE06": 8.6, "HISS": 8.5, "r²SCAN": 9.7}, "spread_in_decades": 1.2, "rate_over_that_with_D_for_every_moving_H": 1.3}, "reverse at 400 °C": {"log10_per_second": {"HSE06": 10.6, "HISS": 10.5, "r²SCAN": 11.2}, "spread_in_decades": 0.7, "rate_over_that_with_D_for_every_moving_H": 1.1}}, "electrons_in_HSE06": {"gap of amorphous Al₂O₃, eV": 5.44, "start": {"iao_charges": {"H236": -0.28, "Al25": 1.26, "Al36": 1.3, "Al30": 1.34, "Al20": 1.35, "O167": -0.89}, "localised orbitals over the valence edge of amorphous Al₂O₃": [{"eV": 6.39, "spin": "both", "filling": 0.0, "largest_shares": {"H236": 0.06, "Al20": 0.05, "O95": 0.04, "Al25": 0.03}}]}, "top": {"iao_charges": {"H236": 0.24, "Al25": 0.95, "Al36": 1.31, "Al30": 1.37, "Al20": 1.1, "O167": -0.81}, "localised orbitals over the valence edge of amorphous Al₂O₃": [{"eV": 1.69, "spin": "both", "filling": 1.0, "largest_shares": {"H236": 0.26, "Al25": 0.17, "Al20": 0.11, "O167": 0.11}}, {"eV": 5.77, "spin": "both", "filling": 0.0, "largest_shares": {"Al30": 0.08, "H236": 0.08, "Al25": 0.05, "Al36": 0.05}}]}, "end": {"iao_charges": {"H236": 0.37, "Al25": 0.99, "Al36": 1.29, "Al30": 1.35, "Al20": 0.94, "O167": -0.87}, "localised orbitals over the valence edge of amorphous Al₂O₃": [{"eV": 1.85, "spin": "both", "filling": 1.0, "largest_shares": {"Al20": 0.27, "Al25": 0.22, "O191": 0.06, "O81": 0.06}}, {"eV": 5.69, "spin": "both", "filling": 0.0, "largest_shares": {"Al20": 0.09, "Al30": 0.09, "Al25": 0.07, "Al44": 0.04}}]}}, "ends_in_HSE06": {"start": [{"atom": "H236", "bonds_angstrom": {"Al25": 1.873}}, {"atom": "Al25", "bonds_angstrom": {"O230": 1.72, "O97": 1.798, "O191": 1.827, "O167": 1.852, "H236": 1.873}}, {"atom": "Al36", "bonds_angstrom": {"O191": 1.784, "O72": 1.808, "O73": 1.849, "O81": 1.869}, "bond_angles_degrees": [78.4, 90.3, 102.7, 109.9, 120.6, 158.4]}, {"atom": "Al30", "bonds_angstrom": {"O177": 1.711, "O60": 1.795, "O96": 1.814, "O194": 1.815}, "bond_angles_degrees": [85.3, 92.8, 97.3, 109.2, 115.1, 154.4]}, {"atom": "Al20", "bonds_angstrom": {"O188": 1.729, "O70": 1.776, "O81": 1.777, "O95": 1.825}, "bond_angles_degrees": [87.9, 94.1, 104.9, 105.0, 117.5, 136.8]}, {"atom": "O167", "bonds_angstrom": {"Al44": 1.737, "Al14": 1.813, "Al25": 1.852}, "bond_angles_degrees": [97.8, 126.4, 135.4]}], "end": [{"atom": "H236", "bonds_angstrom": {"O95": 1.015}}, {"atom": "Al25", "bonds_angstrom": {"O230": 1.766, "O97": 1.827, "O191": 1.875, "O167": 1.983}, "bond_angles_degrees": [78.7, 93.4, 97.8, 103.8, 106.3, 158.3]}, {"atom": "Al36", "bonds_angstrom": {"O191": 1.773, "O81": 1.802, "O73": 1.805, "O72": 1.818}, "bond_angles_degrees": [81.0, 97.8, 102.5, 106.3, 121.5, 150.4]}, {"atom": "Al30", "bonds_angstrom": {"O177": 1.729, "O60": 1.794, "O194": 1.804, "O96": 1.806}, "bond_angles_degrees": [85.9, 94.2, 97.4, 107.1, 119.3, 153.5]}, {"atom": "Al20", "bonds_angstrom": {"O81": 1.785, "O70": 1.815, "O188": 1.817}, "bond_angles_degrees": [80.4, 102.2, 111.5]}, {"atom": "O167", "bonds_angstrom": {"Al44": 1.743, "Al14": 1.829, "Al25": 1.983}, "bond_angles_degrees": [98.5, 119.6, 140.5]}]}, "near_atoms_in_HSE06_angstrom": {"start": {"H236": [-1.24, -0.75, 1.01], "O167": [0.84, -0.46, -0.53], "Al25": [-0.91, -1.0, -0.82], "O95": [0.12, 1.9, 0.38], "Al44": [1.77, -0.7, 0.92], "Al20": [-1.49, 1.88, 1.24], "Al14": [1.19, 0.15, -2.2], "O97": [-0.57, -0.5, -2.51], "O56": [1.56, 0.48, 2.3], "O230": [-1.02, -2.72, -0.78], "Al10": [1.47, 2.12, 1.53], "Al46": [0.22, 2.85, -1.16], "O93": [0.53, 1.82, -2.54], "O223": [1.91, -2.43, 1.1], "O191": [-2.68, -0.56, -0.94], "O70": [-1.09, 1.68, 2.96], "O81": [-3.06, 1.07, 1.04], "O212": [3.44, -0.21, 0.56], "O87": [2.98, 0.83, -1.88], "Al36": [-3.27, -0.76, 0.73], "O221": [1.78, -1.09, -3.32], "Al30": [-1.27, -2.26, 2.81], "O177": [-0.77, -3.46, 1.7], "O72": [-3.09, -2.54, 1.0], "O96": [-2.3, -0.88, 3.37], "Al17": [-1.24, -1.32, -3.85], "Al15": [-1.72, 4.68, 0.06], "O217": [-2.3, -4.8, -1.28]}, "top, those over 0.1 Å from the start": {"H236": [0.0, 0.0, 0.0], "O167": [0.98, -0.31, -0.46], "Al25": [-1.3, -0.95, -0.89], "O95": [0.24, 2.02, 0.38], "Al44": [1.85, -0.71, 0.99], "Al20": [-1.4, 1.49, 1.17], "O191": [-3.09, -0.73, -1.07], "O70": [-1.0, 1.43, 2.95], "O81": [-3.14, 0.94, 1.06], "Al36": [-3.47, -0.8, 0.67], "Al30": [-1.28, -2.41, 2.91], "O96": [-2.3, -1.01, 3.39], "Al15": [-1.69, 4.43, 0.27], "O217": [-2.34, -4.62, -1.33]}, "end, those over 0.1 Å from the start": {"H236": [0.55, 1.02, -0.1], "O167": [0.89, -0.32, -0.53], "Al25": [-1.01, -0.87, -0.72], "O95": [0.44, 1.98, 0.23], "Al20": [-1.53, 1.23, 1.35], "O97": [-0.6, -0.41, -2.44], "O230": [-0.94, -2.63, -0.64], "Al10": [1.66, 2.16, 1.55], "Al46": [0.29, 3.02, -1.29], "O191": [-2.85, -0.7, -0.99], "O70": [-1.05, 1.32, 3.1], "O81": [-3.27, 0.86, 1.17], "Al36": [-3.41, -0.86, 0.68], "Al30": [-1.32, -2.48, 2.87], "O177": [-0.84, -3.66, 1.71], "O96": [-2.34, -1.1, 3.45], "Al17": [-1.24, -1.2, -3.82], "Al15": [-1.66, 4.28, 0.35], "O217": [-2.3, -4.56, -1.34]}}, "other_routes_in_r²SCAN": ["Its top lies 0.01 eV over the given one's."], "run_times": ["r²SCAN relaxation in our DFT code (235 atoms): 40 s on 16 vCPUs (AMD EPYC).", "r²SCAN single point with a search for lower states in our DFT code, 4 runs (235 atoms): 67 to 321 s each on 16 vCPUs (AMD EPYC, Intel Xeon).", "sketches of the reaction's routes from a model of springs: 4 s on 2 vCPUs (Intel Xeon).", "searches for saddles and their ends with a learned potential, and not DFT (235 atoms): 40 s on one shared H100.", "r²SCAN single point in our DFT code, 4 runs (235 atoms): 33 to 57 s each on 16 vCPUs (AMD EPYC, AMD EPYC 9755, Intel Xeon 6975P-C, Intel Xeon Platinum 8488C).", "r²SCAN relaxation of a reaction's end in our DFT code, 8 runs (235 atoms): 64 to 251 s each on 16 vCPUs (AMD EPYC, Intel Xeon).", "r²SCAN elastic band in our DFT code, 2 runs (235 atoms): 791 to 908 s each on 16 vCPUs (AMD EPYC 9755, Intel Xeon).", "HSE06 relaxation in our DFT code (235 atoms): 16 s on one H200.", "HSE06 single point with a search for lower states in our DFT code (235 atoms): 25 s on one H200.", "HSE06 relaxation of a reaction's end in our DFT code, 2 runs (235 atoms): 327 to 351 s each on 16 vCPUs (AMD EPYC 9755, Intel Xeon).", "HSE06 elastic band in our DFT code (235 atoms): 5,478 s on 16 vCPUs (Intel Xeon).", "HSE06 single point with a search for lower states in our DFT code, 3 runs (235 atoms): 624 to 1,267 s each on 16 vCPUs (AMD EPYC, Intel Xeon 6975P-C).", "HISS single point with a search for lower states in our DFT code, 2 runs (235 atoms): 803 to 2,338 s each on 16 vCPUs (AMD EPYC, Intel Xeon Platinum 8259CL).", "HISS single point with a search for lower states in our DFT code (235 atoms): 36 s on one H200.", "HISS single point with a search for lower states in our DFT code (235 atoms): 40 s on one H100.", "r²SCAN displacements of hydrogen in our DFT code, 3 runs (235 atoms): 120 to 270 s each on 16 vCPUs (AMD EPYC, Intel Xeon)."]}